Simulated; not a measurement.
{"formula": "Y2HfRh5Ga2", "space_group": "P4/mbm", "property": "plasma frequency and Fermi velocity", "method": {"name": "r²SCAN", "program": "The DFT code and BoltzTraP2 26.3.1", "known_error": "In our tests on 28 metals, its plasma frequencies missed the measured ones by 13% in the median and were mostly too high, most of all in the magnets Fe and FeSn, at 1.7 and 2.6 times the measured."}, "notes": ["BoltzTraP2 interpolated the bands from 441 irreducible k-points. The sums over the Fermi surface are at 300 K, without spin–orbit coupling. The plasma frequency is Drude's, unscreened. All electrons are taken to have one mean free path λ, which isn't calculated. Correlations that make electrons heavier are left out."], "values": {"plasma_frequency_eV": 3.76, "rms_fermi_velocity_1e5_m_per_s": 5.16, "resistivity_times_mean_free_path_1e-16_ohm_m2": 18.8, "lowest_plasma_frequency_eV": 2.24, "highest_plasma_frequency_eV": 5.69, "resistivity_times_mean_free_path_along_best_axis_1e-16_ohm_m2": 8.41, "resistivity_times_mean_free_path_along_worst_axis_1e-16_ohm_m2": 48.8}, "structure": {"cell": {"a": 9.878, "c": 3.515}, "sites": [["Y", "4g", 0.173, 0.673, 0], ["Hf", "2a", 0, 0, 0], ["Rh", "2c", 0, 0.5, 0.5], ["Rh", "8j", 0.0675, 0.207, 0.5], ["Ga", "4g", 0.3758, 0.8758, 0]], "relaxed_in": "r²SCAN", "starting_structure": "a calculated one from the Alexandria database"}, "ground_state": {"method": "r²SCAN", "program": "dft", "energy_above_hull_meV_per_atom": 11, "magnetic_order": "none"}, "notes_on_the_results": {"notes": ["The plasma frequency is 2.24 eV in the ab plane and 5.69 along c, with a root mean square of 3.76. On their own k-mesh, these sums have 0.35 states per eV and atom at the Fermi level.", "The resistivity times λ is 48.8 × 10⁻¹⁶ Ω m² in the ab plane and 8.41 along c, with a harmonic mean of 18.8."]}, "run_times": {"this_property": ["r²SCAN single point with band energies, 7 runs (20 atoms, 126 k-points): from 12 s (bands at 36 k-points) to 70 s (bands at 320 k-points) on 16 vCPUs, summing to 4.6 min.", "BoltzTraP2, band interpolation and Boltzmann transport, 4 runs (20 atoms): from 5 s (12 bands, 36 irreducible k-points) to 6 s (13 bands, 441 irreducible k-points) on 4 vCPUs (Intel Xeon), summing to 23 s.", "Together these used 75 vCPU-minutes."]}}